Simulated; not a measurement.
{"formula": "Au7Sb", "space_group": "C2/m", "property": "Mössbauer parameters", "of": {"nucleus": "121Sb"}, "method": {"name": "r²SCAN", "program": "dft", "known_error": "In our tests its isomer shifts missed 16 measured ones by 0.5 mm/s on average, and its quadrupole couplings missed 83 measured ones of various elements, three of them Sb's, by 10% in the median."}, "notes": ["The parameters are for atoms at rest. Velocities are for the γ ray of 37.13 keV. The coupling is eQVzz, for the ground level's tabulated quadrupole moment Q of −543 mb (Stone, IAEA, INDC(NDS)-0833, 2021).", "The isomer shift is against InSb, from the density at the nucleus by a straight line that is fitted to the measured shifts of 16 sites. In our tests that line put InSb itself at +0.47 mm/s, and not at zero. How well it ranks similar crystals hasn't been tested.", "Spin–orbit coupling is left out, which can move the gradients at and beside Au and Sb. In our tests it moved some heavy elements' by next to nothing, and Bi's in Bi₂Se₃ by over half.", "Where the asymmetry is near 1, the signs and Vzz's axis say little."], "structure": {"cell": {"a": 9.374, "b": 3.989, "c": 8.602, "beta": 112.79}, "sites": [["Au", "2a", 0, 0, 0], ["Au", "4i", 0.2395, 0, 0.3654], ["Au", "4i", 0.2584, 0, 0.8814], ["Au", "4i", 0.5102, 0, 0.7615], ["Sb", "2c", 0, 0, 0.5]], "relaxed_in": "r²SCAN", "starting_structure": "a calculated one from the Alexandria database"}, "values": {"sites": {"Sb": {"isomer_shift_mm_per_s": -3.73, "quadrupole_coupling_mm_per_s": 2.55, "Vzz_1e21_V_per_m2": -5.82, "asymmetry": 0.89, "Vzz_axis": "towards a neighbouring Au"}}}, "ground_state": {"method": "r²SCAN", "program": "dft", "energy_above_hull_meV_per_atom": 71, "magnetic_order": "none"}, "notes_on_the_results": {"notes": ["By Löwdin's projections, Sb's valence shell holds 1.89 s and 3.48 p electrons, of which the p orbital along the axis of Vzz holds 1.20 electrons, and the two across it 1.14 each on average. These counts move charge from anions to cations, so they compare only between sites with like neighbours, and to about 0.03 electron. In our tests an imbalance of under 0.2 electron followed the gradient poorly. In a few test crystals an s electron was worth about −19 mm/s of shift, and a p electron +1."]}, "run_times": {"this_property": ["r²SCAN single point with electric field gradients, 2 runs (8 atoms): 21 s (1,512 k-points) and 40 s (3,267 k-points) on 16 vCPUs (AMD EPYC).", "r²SCAN single point (8 atoms, 675 k-points): 17 s on 16 vCPUs (AMD EPYC).", "Together these used 21 vCPU-minutes."]}}